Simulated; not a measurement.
{"formula": "Dy2O3", "space_group": "Ia-3", "property": "a dopant's or impurity's charge states, levels and formation energy", "of": {"defect": "interstitial Li"}, "series": ["Guests between the atoms in Dy2O3 (Ia-3)", "Li between the atoms in different crystals"], "results": {"r²SCAN": {"method": {"name": "r²SCAN supercell at one k-point, searched from several starting structures in PBEsol, corrected for its size, and set against HSE06's band edges, with the energies of the states that are stable or nearly so from a larger supercell of 160 atoms", "program": "VASP 6.6.1 for the supercells and the alignment of the band edges, and our DFT code for the host's permittivities, gap in HSE06 and competing phases, with our own scripts for the search, the relaxations and the size correction", "known_error": "As it's run here, against 10 measured levels of interstitials (all in Si or Ge), this method was 0.08 eV off on average, or 7% of the gap (18% at worst), where guessing mid-gap is 27% off. Any that it didn't find in the gap (2) count as at its edge. That passed our mark. The tests of the method as it's run here weren't blind: the calculation, and our rules for which values count, were refined after results on those cases had been seen, though nothing was fitted to them. Formation energies were checked only for 8 interstitial 3d metals in Si, and were 0.43 eV (16%) from measured ones on average, and mostly too low.", "formation_energies": "They are VASP's, all lowered by 0.05 eV, which is our DFT code's difference from it on single points at a charge of +1, each with its own elements. That is because VASP's PAW files here are lighter. For these runs in our DFT code, VASP's structures were stretched evenly by 0.67% in length, to its own lattice for this crystal."}, "values": {"host_band_gap_in_HSE06_eV": 5.45, "stable_charges": [1, 0], "further_charges_may_be_stable": true, "transition_levels": [{"charges": "+1/0", "above_valence_band_eV": null, "below_conduction_band_eV": null}], "formation_energy_with_fermi_level_at_valence_band_top_eV": {"+1": -3.76, "0": null, "-1": 6.73}, "formation_energy_with_fermi_level_in_mid_gap_eV": -1.03, "growth_for_these_energies": {"favours_the_defect": "most", "chemical_potentials_from_elements_at_0_K_eV": {"Li": 0.0}, "in_equilibrium_with": ["elemental Li"]}, "unpaired_electrons": {"+1": 0, "0": 1}}, "bader_charges": {"method": "Bader's partition of r²SCAN's density in our DFT code, on VASP's structures and spins, in units of e. They are usually much smaller than formal charges. For these runs in our DFT code, VASP's structures were stretched evenly by 0.67% in length, to its own lattice for this crystal.", "by_the_cell's_charge": {"+1": {"guest": 0.87, "nearest_neighbours": [{"element": "O", "count": 4, "mean_charge": -1.48, "in_the_perfect_crystal": -1.44}]}}}, "second_code": {"method": "Our DFT code repeated the stable states in r²SCAN as single points on VASP's structures and spins, with its own PAW files and its own energies of the elements. It then searched each for a lower electronic state, with the spin free and the atoms held. The structures, the band edges, any change in a larger supercell and any hydrogen-like estimate are taken from the first calculation, so those aren't checked. For these runs in our DFT code, VASP's structures were stretched evenly by 0.67% in length, to its own lattice for this crystal. For a localised carrier only the closed shell at its structure was repeated, since its energy is taken from that.", "formation_energy_from_the_elements_in_mid_gap": {"VASP_eV": -0.98, "dft_eV": -1.03, "difference_as_percent": -4.7}, "search_by_charge": {"+1": "It found no state more than 0.05 eV lower."}}}, "HSE06": {"method": {"name": "HSE06 supercell at one k-point, with the atoms relaxed from where r²SCAN left them after a search in PBEsol, and corrected for its size, with r²SCAN's changes of energy in a larger supercell of 160 atoms", "program": "Our DFT code, after the semilocal runs in VASP 6.6.1, with our own scripts for the search, the relaxations and the size correction", "known_error": "As it's run here, against 9 measured levels of interstitials (all in Si or Ge), this method was 0.13 eV off on average, or 12% of the gap (28% at worst), where guessing mid-gap is 26% off. Any that it didn't find in the gap (2) count as at its edge. That missed our pass mark, since it lacked over a fifth of the levels. It gave no value for 1 more. The tests of the method as it's run here weren't blind: the calculation, and our rules for which values count, were refined after results on those cases had been seen, though nothing was fitted to them."}, "values": {"host_band_gap_eV": 5.46, "stable_charges": [1, 0], "further_charges_may_be_stable": true, "transition_levels": [{"charges": "+1/0", "above_valence_band_eV": 4.99, "below_conduction_band_eV": 0.47}], "capture_of_a_carrier": {"charge_before": 0, "captures": "hole", "zero_phonon_line_eV": 4.99, "relaxation_energy_eV": 1.18, "mean_phonon_energy_meV": 47, "huang_rhys_factor": 25.1, "classical_barrier_to_nonradiative_capture_eV": 3.07, "emission_peak_if_radiative_eV": 3.81, "emission_width_at_300_K_eV": 0.65}}}, "DD-RSH-CAM": {"method": {"name": "DD-RSH-CAM supercell at one k-point, with the atoms relaxed from where r²SCAN left them after a search in PBEsol, and corrected for its size, with r²SCAN's changes of energy in a larger supercell of 160 atoms", "program": "Our DFT code, after the semilocal runs in VASP 6.6.1, with our own scripts for the search, the relaxations and the size correction", "known_error": "As it's run here, against 9 measured levels of interstitials (all in Si or Ge), this method was 0.23 eV off on average, or 20% of the gap (54% at worst), and mostly too high, where guessing mid-gap is 26% off. Any that it didn't find in the gap (2) count as at its edge. That missed our pass mark, since it lacked over a fifth of the levels. It gave no value for 1 more. The tests of the method as it's run here weren't blind: the calculation, and our rules for which values count, were refined after results on those cases had been seen, though nothing was fitted to them."}, "values": {"host_band_gap_eV": 6.73, "stable_charges": [1, 0], "further_charges_may_be_stable": true, "transition_levels": [{"charges": "+1/0", "above_valence_band_eV": 5.92, "below_conduction_band_eV": 0.8}], "capture_of_a_carrier": {"charge_before": 0, "captures": "hole", "zero_phonon_line_eV": 5.92, "relaxation_energy_eV": 1.21, "mean_phonon_energy_meV": 49, "huang_rhys_factor": 24.7, "classical_barrier_to_nonradiative_capture_eV": 4.58, "emission_peak_if_radiative_eV": 4.71, "emission_width_at_300_K_eV": 0.67}}}}, "agreement": "The functionals r²SCAN, HSE06 and DD-RSH-CAM agree that this defect can turn positive (a donor level), and that it is stable at a charge of +1 and 0. A level counts here however deep it is, and needn't dope the crystal. Further charges may be stable in each. The one level that can be compared is (+1/0): HSE06 and DD-RSH-CAM put it 91% and 88% of the way up their gaps, and differ by 3% of the gap. Levels that aren't settled in r²SCAN are left out of this comparison, and may differ more. These results aren't independent: the hybrids start from r²SCAN's structures and spins, or from each other's, and try no other charge, and r²SCAN takes HSE06's band edges.", "formation_energy_from_the_elements_in_mid_gap": {"about": "The guest comes from its element at 0 K, and any atom that it replaces returns to its own, so no compound limits their chemical potentials. The Fermi level is in the middle of HSE06's gap, and each method has its own lowest charge there. The elements have r²SCAN's structures and magnetic orders in each method, but for weak moments and moves worth under 0.05 eV, and any change that r²SCAN found in a larger supercell is added in each. Unless it's noted otherwise, the r²SCAN and rev-vdW-DF2 values are VASP's, shifted by our DFT code's difference from it on single points in r²SCAN. The HSE06 value comes from the same code and supercells as its levels, with no dispersion forces. The rev-vdW-DF2 value comes from single points in VASP on r²SCAN's structures and spins, at each charge within 0.5 eV of the lowest in r²SCAN. HSE06's and rev-vdW-DF2's formation energies haven't been checked against measurements.", "r²SCAN": {"program": "VASP, shifted towards our DFT code", "charge": 1, "energy_eV": -1.03}, "HSE06": {"no_value": "It isn't settled in this method."}, "rev-vdW-DF2": {"program": "VASP, shifted towards our DFT code", "charge": 1, "energy_eV": -0.96}, "agreement": {"on_the_sign": "they agree", "spread_eV": 0.07, "spread_as_percent_of_the_mean_size": 7}}, "explaining_quantities": {"about": "These are for the first supercell, and the charges that came out stable, except those whose energy is only an estimate. Each functional relaxes from the last one's structure, and stops once it's predicted to gain under 8 meV more (16 in r²SCAN, after its first step), so distances may be a few hundredths of an Å off its own minimum, or still the last one's. One k-point can split bonds that should be equal, by as much as 6% for a soft centre in a narrow gap, and so a splitting of that size doesn't show a real distortion. A guest's move off its site may be false too. Orbitals are Kohn–Sham ones at the supercell's one k-point, which misses the band edges, and count from that functional's own valence-band top with no correction for the cell's charge, so they aren't transition levels. The nearest atoms needn't all be bonded.", "host_band_edges_on_r²SCAN's_structure_with_the_mean_potentials_aligned": {"r²SCAN": {"valence_band_top_eV": 0.0, "conduction_band_bottom_eV": 4.52}, "HSE06": {"valence_band_top_eV": -0.75, "conduction_band_bottom_eV": 4.7}}, "host_static_permittivity_in_r²SCAN_principal_values": [12.7, 12.7, 12.7], "r²SCAN": {"moments_and_shares": "within VASP's atomic spheres", "by_charge": {"+1": {"no_atom_moved_in_this_functional": true, "nearest_atoms_Å": {"O": [1.84, 1.84, 2.17, 2.19]}, "largest_move_of_a_host_atom_Å": 0.19, "the_cell's_moment_μB": 0, "highest_filled_orbital": {"eV": -0.07, "percent_on_the_guest": 0}, "lowest_empty_orbital": {"eV": 4.85, "percent_on_the_guest": 0}}, "0": {"is_settled": false, "nearest_atoms_Å": {"O": [1.83, 1.85, 2.16, 2.23]}, "largest_move_of_a_host_atom_Å": 0.29, "percent_of_the_trapped_carrier_on_the_guest": 0}}}, "HSE06": {"moments_and_shares": "Hirshfeld's and Voronoi's, in our DFT code", "by_charge": {"+1": {"nearest_atoms_Å": {"O": [1.83, 1.83, 2.17, 2.19]}, "largest_move_of_a_host_atom_Å": 0.19, "the_cell's_moment_μB": 0, "highest_filled_orbital": {"eV": -0.09, "percent_on_the_guest": 0}, "lowest_empty_orbital": {"eV": 5.8, "percent_on_the_guest": 1}}, "0": {"nearest_atoms_Å": {"O": [1.81, 1.84, 2.0, 2.28]}, "largest_move_of_a_host_atom_Å": 0.33, "the_cell's_moment_μB": 1, "moment_on_the_guest_μB": 0.0, "highest_filled_orbital": {"eV": 4.17, "percent_on_the_guest": 0}, "lowest_empty_orbital": {"eV": 5.76, "percent_on_the_guest": 1}}, "-1": {"is_settled": false, "nearest_atoms_Å": {"O": [1.8, 1.84, 1.96, 2.27]}, "largest_move_of_a_host_atom_Å": 0.4, "the_cell's_moment_μB": 0, "highest_filled_orbital": {"eV": 4.61, "percent_on_the_guest": 0}, "lowest_empty_orbital": {"eV": 5.88, "percent_on_the_guest": 0}}}}, "DD-RSH-CAM": {"moments_and_shares": "Hirshfeld's and Voronoi's, in our DFT code", "by_charge": {"+1": {"nearest_atoms_Å": {"O": [1.83, 1.83, 2.16, 2.18]}, "largest_move_of_a_host_atom_Å": 0.19, "the_cell's_moment_μB": 0, "highest_filled_orbital": {"eV": -0.09, "percent_on_the_guest": 0}, "lowest_empty_orbital": {"eV": 7.11, "percent_on_the_guest": 1}}, "0": {"nearest_atoms_Å": {"O": [1.81, 1.84, 1.99, 2.28]}, "largest_move_of_a_host_atom_Å": 0.33, "the_cell's_moment_μB": 1, "moment_on_the_guest_μB": 0.0, "highest_filled_orbital": {"eV": 4.68, "percent_on_the_guest": 0}, "lowest_empty_orbital": {"eV": 7.07, "percent_on_the_guest": 1}}, "-1": {"is_settled": false, "nearest_atoms_Å": {"O": [1.8, 1.84, 1.95, 2.27]}, "largest_move_of_a_host_atom_Å": 0.4, "the_cell's_moment_μB": 0, "highest_filled_orbital": {"eV": 5.18, "percent_on_the_guest": 0}, "lowest_empty_orbital": {"eV": 7.19, "percent_on_the_guest": 0}}}}}, "structure": {"host": {"relaxed_in": "r²SCAN", "relaxed_by": "VASP 6.6.1", "cell": {"a": 10.599}, "sites": [["Dy", "8a", 0, 0, 0], ["Dy", "24d", 0.2823, 0, 0.25], ["O", "48e", 0.0986, 0.1412, 0.6295]], "starting_structure": "a calculated one from the Materials Project"}, "defect_in_r²SCAN": {"supercell_vectors_Å": [[0.0, 0.0, -10.599], [0.0, 10.599, 0.0], [10.599, 0.0, 0.0]], "the_16_nearest_atoms_from_the_guest_by_charge_Å": {"+1": [["O", 1.07, 1.01, 1.1], ["O", 1.07, -1.0, -1.11], ["O", -1.18, -1.36, 1.2], ["O", -1.19, 1.38, -1.22], ["Dy", -2.65, 0.0, -0.01], ["O", -1.77, 1.39, 1.58], ["O", -1.77, -1.38, -1.6], ["Dy", -0.29, 0.06, 2.75], ["Dy", -0.28, -2.73, -0.37], ["Dy", -0.28, 2.74, 0.35], ["Dy", -0.29, -0.05, -2.77], ["Dy", 2.81, 0.01, -0.01], ["O", 0.77, -3.81, 1.27], ["O", 0.77, 3.82, -1.29], ["O", 1.23, -1.35, 3.69], ["O", 1.23, 1.36, -3.71]], "0, not settled": [["O", 1.07, 1.05, 1.04], ["O", 1.07, -0.99, -1.14], ["O", -1.22, -1.35, 1.16], ["O", -1.18, 1.39, -1.29], ["Dy", -2.66, 0.01, -0.09], ["O", -1.79, 1.41, 1.43], ["Dy", -0.29, -2.72, -0.42], ["Dy", -0.27, 2.75, 0.27], ["O", -1.77, -1.39, -1.66], ["Dy", -0.4, 0.17, 2.77], ["Dy", 2.81, 0.03, -0.08], ["Dy", -0.28, -0.04, -2.8], ["O", 0.79, -3.78, 1.19], ["O", 1.21, -1.32, 3.64], ["O", 3.55, -1.36, 1.52], ["O", 0.77, 3.84, -1.37]]}}}, "notes": {"on all the methods": ["Charges from +1 to −1 were calculated, in a supercell of 80 atoms whose images lie 10.6 Å apart. There, at one mean-value k-point, away from Γ, VASP relaxed 45 defect structures with PBEsol, and then, with r²SCAN, the best at each charge that the defect held. A relaxation stops, often at its first step in the second functional, once it is predicted to gain under 4 meV more in the first or 8 meV in the second (16 after its first step), and that gain is counted. One that runs out of steps may have up to 50 meV left. The size correction (after Kumagai and Oba) uses a static permittivity of 12.7. Of the structures in PBEsol, 36 began from random places, at charges of +1, 0 and −1. Where PBEsol left other forms near the best there, the lowest few were relaxed in r²SCAN too. That stage found no clearly lower state that is counted.", "Only its likeliest places and some random ones were calculated, so a lower one may have been missed.", "A guest that takes a host atom's site, and leaves that atom between the others, can count as this defect too, but the search often misses such forms. The values aren't compared with those of the two as separate defects, which may cost less.", "Only the nearest neighbours are listed, so longer bonds may be left out.", "Every value leaves out spin–orbit coupling, which in r²SCAN narrows the host's gap by 0.02 eV (0%).", "The host was relaxed with its symmetry kept. On a coarser k-mesh that both codes took, VASP's gap with the supercell's PAW files differs from our DFT code's in HSE06 by +0.041 eV (+0.7%), and in DD-RSH-CAM by +0.044 eV (+0.7%). The conduction-band bottom is set by our DFT code's gap, so depths below it from VASP's cells would change by as much against VASP's own.", "DD-RSH-CAM's share of exact exchange comes from the electronic permittivity in r²SCAN, and wasn't made self-consistent. Fitted to the screening in the random-phase approximation on r²SCAN's bands, its inverse range is 1.41 Å⁻¹.", "The search can still miss a lower structure. In 91 settled defects of a random sample, twelve further random starting structures at each charge that they held lowered the least energy at some Fermi level by over 0.1 eV in 11, in r²SCAN's first supercell. The median of those falls was 0.4 eV (17% of the gap), and the largest 1.9 eV. Counting unstable charges too, 27 of 424 states fell by over 0.1 eV. This record's values include no such further random structures.", "Our DFT code ran the hybrids, and any G₀W₀, on VASP's lattice, where its own r²SCAN has this crystal under a pressure of 3.3 GPa. ", "To scale any error here, 0.1 eV is 1.8% of this crystal's gap in HSE06. The tests and other runs of ours that the methods' notes cite mostly used earlier builds of the programs."], "on r²SCAN": ["Aligned by the mean electrostatic potential, HSE06's valence-band top lies 0.75 eV below r²SCAN's, and its conduction-band bottom 0.18 eV above r²SCAN's, whose gap is 4.52 eV with the supercell's settings. The 4f electrons of Dy are held in the core, so any band edge, level or trapping that they would bring is left out. Unless it is said below, a deep level stays put while those edges move, so its depth changes by that edge's shift.", "With r²SCAN, VASP also relaxed the states that are stable or nearly so in a larger supercell, of 160 atoms whose images lie 15.0 Å apart, and corrected them likewise. That changed their energies by 0.00 eV at +1, −0.01 eV at 0, −0.02 eV at 0 with the electron trapped and 0.00 eV at −1. The results include those changes, while the structures and the relaxation that follows a capture are the first cell's. Any other charge takes the change of the nearest one that was repeated without a trapped carrier. Counting from the valence-band top, the first cell alone gave (+1/0) at 4.84 eV. Not all of that is settled.", "It isn't known whether the defect can turn negative.", "At a charge of +1, it has 4 O at 1.84 to 2.19 Å. At a charge of 0 the defect has the localised electron. It is shared by two Dy, which close from 3.91 to 3.68 Å and hold 26% and 15% of its orbital.", "The following capture's numbers are only for information, and aren't settled, since the energy of one of its two charges isn't. At a charge of 0 the defect can capture a hole from the valence-band top, which frees 4.82 eV. The atoms then move, by 3.8 amu^½ Å in mass-weighted distance, and give 1.27 eV to phonons, so the emission peaks at 3.56 eV. Of that relaxation, 0.30 eV is the correction for the cell's size, mostly for the ions' polarisation beyond it. The motion and its forces are only those within the cell. By the forces that set off that motion, the phonons' mean energy is 47 meV, and so the Huang–Rhys factor is 27. That makes the band 0.57 eV wide at half its height in the cold, and 0.68 eV at 300 K. The two states' parabolas cross 2.5 eV up, which is the classical barrier to capture without light. Any error in HSE06's gap passes into these energies.", "At a charge of 0 the electron is loosely trapped. In our tests such ones came out up to 1.1 eV deeper than in HSE06, so that charge's energy and levels aren't settled.", "These numbers aren't settled, and are only for information. With the Fermi level at the valence-band top, the formation energy came out at 1.07 eV at a charge of 0. A localised carrier's energy is from an orbital of the distorted cell without it, and moves with its band edge from r²SCAN to HSE06. Counted from the valence-band top, the runs put the level (+1/0) at 4.82 eV.", "With the Fermi level less than 3.76 eV above the valence-band top its energy is below zero, so it would form until it had pushed the Fermi level back.", "HSE06 often makes so wide a gap too narrow, by a few tenths of an eV or, in the widest, by over 2 eV, so levels may lie further from one edge or both than is given, and one just inside the true gap may be missed. The edges' error also passes into the formation energies of charged states, and of those with a shallow or localised carrier.", "The chemical potentials rest on energies at 0 K in r²SCAN, by our DFT code, of the elements, the host and any competing phases, each relaxed within its symmetry and searched for lower magnetic states in small cells. Those phases were picked from lists of known and predicted crystals by earlier calculations and learned potentials' estimates, so one may have been missed. Unmeasured cells that seem to be only the host with a little of the guest weren't counted.", "In our DFT code's runs too the 4f electrons of Dy were held in the core, which can put a potential that is counted from the metal some tenths of an eV off."], "on HSE06": ["Our DFT code then relaxed the perfect cell and four of the defect's structures in HSE06, on the same lattice. The perfect cell's atoms hardly moved. The valence-band top and the gap of 5.46 eV are HSE06's by our DFT code for the crystal's own cell, whose atoms were relaxed likewise, but on a k-mesh and with its symmetry kept. That widened the gap by 0.01 eV. The 4f electrons of Dy are held in the core, so any band edge, level or trapping that they would bring is left out.", "A charge more negative than 0 would be unusual for this defect, and isn't counted.", "At each structure's end our DFT code searched for a lower electronic state, with the net spin free. The atoms were held in that search, so it can miss a state that is lower only once they have moved. For the states that count it found none more than 0.03 eV lower.", "With r²SCAN, VASP also relaxed the states that are stable or nearly so in a larger supercell, of 160 atoms whose images lie 15.0 Å apart, and corrected them likewise. That changed their energies by 0.00 eV at +1, −0.02 eV at 0 and 0.00 eV at −1. HSE06 wasn't run in that cell, and its energies at those charges are given the same changes. Any other charge takes the change of the nearest one that was repeated without a trapped carrier. Where its own electron is spread and not trapped, that state takes the change of the one without it.", "As the Fermi level rises through the gap, the defect's charge seems to go from +1 to 0, then −1. (+1/0) lies 4.99 eV above the valence-band top and 0.47 eV below the conduction-band bottom. (0/−1) isn't settled, and came out 5.43 eV above the valence-band top and 0.03 eV below the conduction-band bottom.", "Counting from the valence-band top, the study from r²SCAN's energies, in HSE06's gap of 5.45 eV on r²SCAN's structure, has (+1/0) at 4.82 eV. That study's energy at a charge of 0 isn't plain r²SCAN's, whose self-interaction tends to spread a carrier. The trapped electron's energy is taken from its orbital, as calculated in the same structure without that carrier. Not all of that study's levels are settled.", "At a charge of +1, it has 4 O at 1.83 to 2.19 Å. At a charge of 0, with one unpaired electron and 70% of the atoms' spin on four Dy, it has 3 O at 1.81 to 2.00 Å. At a charge of −1, it has 3 O at 1.80 to 1.96 Å.", "The defect's own relaxation in HSE06 gained 0.00 eV at +1, 0.01 eV at 0 and 0.01 eV at −1. With self-interaction taken out, the study in r²SCAN traps an electron 0.63 eV from the conduction-band bottom, at a charge of 0. Methods can differ by half an eV or more on such a carrier, even on one structure.", "At a charge of 0 the defect can capture a hole from the valence-band top, which frees 4.99 eV. The atoms then move, by 3.7 amu^½ Å in mass-weighted distance, and give 1.18 eV to phonons, so the emission peaks at 3.81 eV. Of that relaxation, 0.25 eV is the correction for the cell's size, mostly for the ions' polarisation beyond it. The motion and its forces are only those within the cell. By the forces that set off that motion, the phonons' mean energy is 47 meV, and so the Huang–Rhys factor is 25. That makes the band 0.56 eV wide at half its height in the cold, and 0.65 eV at 300 K. The two states' parabolas cross 3.1 eV up, which is the classical barrier to capture without light. Any error in HSE06's gap passes into these energies. Stiff modes rule the phonons' mean energy, so the Huang–Rhys factor is a lower bound. This hybrid's light, as it's calculated here, wasn't checked against measurement.", "At a charge of −1 the defect has more electrons than its kind usually holds. The extra electrons may be trapped on the host's atoms beside it, and no run shows whether they would be lower if trapped far away.", "No starting structure put a second electron into the first one's distortion, so a state with two may lie lower than any here, which would deepen its level or add one.", "HSE06 often makes so wide a gap too narrow, by a few tenths of an eV or, in the widest, by over 2 eV, so levels may lie further from one edge or both than is given, and one just inside the true gap may be missed."], "on DD-RSH-CAM": ["Our DFT code then relaxed the perfect cell and four of the defect's structures in DD-RSH-CAM, on the same lattice. The perfect cell's atoms hardly moved. The valence-band top and the gap of 6.73 eV are DD-RSH-CAM's by our DFT code for the crystal's own cell, whose atoms were relaxed likewise, but on a k-mesh and with its symmetry kept. That narrowed the gap by 0.01 eV. The 4f electrons of Dy are held in the core, so any band edge, level or trapping that they would bring is left out. DD-RSH-CAM's share of exact exchange falls from 100% at short range to 25% at long range, which is the inverse of the crystal's electronic permittivity, and is half way between at 0.3 Å.", "A charge more negative than 0 would be unusual for this defect, and isn't counted.", "At each structure's end our DFT code searched for a lower electronic state, with the net spin free. The atoms were held in that search, so it can miss a state that is lower only once they have moved. For the states that count it found none more than 0.03 eV lower.", "With r²SCAN, VASP also relaxed the states that are stable or nearly so in a larger supercell, of 160 atoms whose images lie 15.0 Å apart, and corrected them likewise. That changed their energies by 0.00 eV at +1, −0.02 eV at 0 and 0.00 eV at −1. DD-RSH-CAM wasn't run in that cell, and its energies at those charges are given the same changes. Any other charge takes the change of the nearest one that was repeated without a trapped carrier. Where its own electron is spread and not trapped, that state takes the change of the one without it.", "As the Fermi level rises through the gap, the defect's charge seems to go from +1 to 0, then −1. (+1/0) lies 5.92 eV above the valence-band top and 0.80 eV below the conduction-band bottom. (0/−1) isn't settled, and came out 6.41 eV above the valence-band top and 0.32 eV below the conduction-band bottom.", "Counting from the valence-band top, the study from r²SCAN's energies, in HSE06's gap of 5.5 eV, has (+1/0) at 4.82 eV. That puts (+1/0) 0.63 eV below HSE06's conduction-band bottom. That study's energy at a charge of 0 isn't plain r²SCAN's, whose self-interaction tends to spread a carrier. The trapped electron's energy is taken from its orbital, as calculated in the same structure without that carrier. Not all of that study's levels are settled.", "At a charge of +1, it has 4 O at 1.83 to 2.18 Å. At a charge of 0, with one unpaired electron and 70% of the atoms' spin on four Dy, it has 3 O at 1.81 to 1.99 Å. At a charge of −1, it has 3 O at 1.80 to 1.95 Å.", "The defect's own relaxation in DD-RSH-CAM gained 0.01 eV at +1, 0.02 eV at 0 and 0.02 eV at −1. With self-interaction taken out, the study in r²SCAN traps an electron 0.63 eV from the conduction-band bottom, at a charge of 0. Methods can differ by half an eV or more on such a carrier, even on one structure.", "At a charge of 0 the defect can capture a hole from the valence-band top, which frees 5.92 eV. The atoms then move, by 3.7 amu^½ Å in mass-weighted distance, and give 1.21 eV to phonons, so the emission peaks at 4.71 eV. Of that relaxation, 0.25 eV is the correction for the cell's size, mostly for the ions' polarisation beyond it. The motion and its forces are only those within the cell. By the forces that set off that motion, the phonons' mean energy is 49 meV, and so the Huang–Rhys factor is 25. That makes the band 0.57 eV wide at half its height in the cold, and 0.67 eV at 300 K. The two states' parabolas cross 4.6 eV up, which is the classical barrier to capture without light. Any error in DD-RSH-CAM's gap passes into these energies. Stiff modes rule the phonons' mean energy, so the Huang–Rhys factor is a lower bound. This hybrid's light, as it's calculated here, wasn't checked against measurement.", "At a charge of −1 the defect has more electrons than its kind usually holds. The extra electrons may be trapped on the host's atoms beside it, and no run shows whether they would be lower if trapped far away.", "No starting structure put a second electron into the first one's distortion, so a state with two may lie lower than any here, which would deepen its level or add one.", "In our tests on oxides of Zn, Cd or main-group metals, DD-RSH-CAM's gap was usually wider than the measured one, in nine of them by 0.7 eV on average. So this gap may be too wide, and levels may lie nearer one edge or both than is given."]}, "run_times": ["HSE06 single point, with a search for lower states, in our DFT code, 2 runs (80 to 81 atoms): 145 to 390 s each on 8 vCPUs (AMD EPYC).", "HSE06 relaxation, with a search for lower states, in our DFT code, 5 runs (80 to 81 atoms): 262 to 2,431 s each on 8 vCPUs (AMD EPYC, Intel Xeon).", "HSE06 band edges of the host in our DFT code (40 atoms): 62 s on 16 vCPUs (AMD EPYC).", "HSE06 relaxation of the host's own cell in our DFT code (40 atoms): 125 s on 8 vCPUs (AMD EPYC).", "HSE06 band edges of the host in our DFT code (40 atoms): 200 s on 8 vCPUs (Intel Xeon).", "DD-RSH-CAM single point, with a search for lower states, in our DFT code, 2 runs (80 to 81 atoms): 574 to 732 s each on 8 vCPUs (AMD EPYC, Intel Xeon).", "DD-RSH-CAM relaxation, with a search for lower states, in our DFT code, 5 runs (80 to 81 atoms): 232 to 5,027 s each on 8 vCPUs (AMD EPYC, Intel Xeon).", "DD-RSH-CAM band edges of the host in our DFT code (40 atoms): 78 s on 16 vCPUs (AMD EPYC).", "DD-RSH-CAM relaxation of the host's own cell in our DFT code (40 atoms): 244 s on 8 vCPUs (AMD EPYC).", "DD-RSH-CAM band edges of the host in our DFT code (40 atoms): 572 s on 8 vCPUs (Intel Xeon).", "HSE06 single point of a reference in our DFT code (1 atoms): 10 s on 8 vCPUs (AMD EPYC).", "r²SCAN single point, with a search for lower states, in our DFT code, 3 runs (80 to 81 atoms): 54 to 70 s each on 8 vCPUs (AMD EPYC).", "r²SCAN single point of a reference in our DFT code (1 atoms): 3 s on 8 vCPUs (AMD EPYC)."]}